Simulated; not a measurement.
{"formula": "NaTl2Cr3F12", "space_group": "C2/m", "property": "relaxed structure and formation energy", "method": {"name": "r²SCAN+U (U = 1 eV on Cr)", "program": "our DFT code", "known_error": "On oxides and halides with a U in our tests, it missed measured formation enthalpies by 0.03 eV per atom and volumes by 1% on average. Its competing phases and elements may have used any of our builds. Put on one zero, their energies agreed within 0.13 meV per atom in nine of ten, but about one magnetic run in fifty ended in another state."}, "notes": ["A learned potential took the relaxation's first steps, and DFT finished it. No distortion of lower symmetry was looked for, except any that an order of spins or orbitals brings, so the crystal may be unstable against one.", "The values with spin–orbit coupling rest on a further run, with no atom moved and the spins started along c. All the others leave it out. In our tests on six compounds, our DFT code and VASP differed by 0.01 eV per atom on average in the coupling's effect on the formation energy.", "The hull is built from a list of measured and predicted phases of these elements, in the same method. Most of those were relaxed by a learned potential and then loosely by DFT, which in a few left the potential's cell as it was.", "The energies of the metals with a U, and of O₂, F₂ and Cl₂, each have a shift that is fitted to measured formation enthalpies.", "In our tests on fluorides of Cr and Co, the method favoured the metal's higher valence by about 0.2 eV per metal atom, which bears on the energy above the hull.", "A label such as Cr1 counts that element's sites, in the structure's order.", "The formation energy is relative to bcc Na, hcp Tl, Cr's fitted energy and F₂'s fitted energy.", "Our list of phases has no other structure of this formula, so none was compared.", "Its gap is called direct or indirect in the zone of the magnetic cell, which is twice as large as the crystal's primitive cell and folds its bands.", "In our tests on five chlorides and bromides, the gap in r²SCAN with a U was up to 1.5 eV too narrow. We have tested no fluoride, whose gap may be several eV too narrow.", "r²SCAN+U can choose the wrong magnetic order, or give one to a crystal that really has none."], "values": {"formation_energy_eV_per_atom": -2.837, "energy_above_hull_meV_per_atom": 6, "band_gap_eV": 3.28, "gap_is_direct": false, "least_direct_gap_eV": 3.34, "density_g_per_cm3": 4.95, "volume_Å3_per_atom": 15.2, "magnetic_order": "antiferromagnetic", "kind_of_order_is_decided_in_this_method": true, "net_moment_μB_per_formula_unit": 0.0, "formation_energy_with_spin_orbit_eV_per_atom": -2.814, "band_gap_with_spin_orbit_eV": 3.28, "dimensions_of_bonding": 3, "is_polar": false, "nearest_neighbours_Å": {"Cr–F": 1.87, "Na–F": 2.4, "Tl–F": 2.52}, "neighbours": {"Na": "6 F (2 at 2.40 and 4 at 2.44 Å)", "Tl": "5 F (1 at 2.52, 2 at 2.81 and 2 at 2.95 Å) [6 more F at 3.51 to 3.56 Å]", "Cr1 and Cr2": "6 F at 1.87 to 1.92 Å [CrF₆ octahedron, angles 86 to 94°]", "F1": "1 Cr at 1.87 Å, 1 Na at 2.40 Å and 1 Tl at 2.52 Å", "F2 and F3": "2 Cr at 1.92 Å (142 to 143° apart)", "F4": "1 Cr at 1.89 Å, 1 Na at 2.44 Å and 2 Tl at 2.81 and 2.95 Å"}, "shortest_distances_of_other_pairs_Å": {"Na–Cr": 3.53, "Cr–Cr": 3.63, "Na–Tl": 3.94, "Tl–Cr": 3.96}, "lowest_mixture_of_other_formulas": [{"formula": "NaTl2CrF6", "space_group": "Fm-3m", "share_of_atoms": 0.556, "formation_energy_eV_per_atom": -2.682, "structure_is_from": "OQMD"}, {"formula": "CrF3", "space_group": "R-3c", "share_of_atoms": 0.444, "formation_energy_eV_per_atom": -3.044, "structure_is_from": "the Materials Project"}], "energy_above_that_mixture_meV_per_atom": 6}, "structure": {"cell": {"a": 12.54, "b": 7.281, "c": 7.064, "beta": 121.93}, "sites": [["Na", "2a", 0, 0, 0], ["Tl", "4i", 0.3422, 0, 0.1091], ["Cr", "2c", 0, 0, 0.5], ["Cr", "4f", 0.25, 0.25, 0.5], ["F", "4i", 0.1118, 0, 0.8094], ["F", "4i", 0.3058, 0, 0.5754], ["F", "8j", 0.0898, 0.1929, 0.458], ["F", "8j", 0.1813, 0.2029, 0.1941]], "relaxed_in": "r²SCAN+U (U = 1 eV on Cr)", "before_relaxation": {"source": "a calculated one from the Alexandria database", "space_group": "R-3m", "cell": {"a": 7.481, "c": 18.141}, "sites": [["Na", "3a", 0, 0, 0], ["Tl", "6c", 0, 0, 0.3611], ["Cr", "9d", 0.5, 0, 0.5], ["F", "18h", 0.1273, 0.8727, 0.1672], ["F", "18h", 0.1651, 0.8349, 0.9391]]}}, "notes_on_the_results": {"notes": ["The crystal's relaxation began in space group R-3m with 18 atoms in the primitive cell, and didn't keep that symmetry.", "Through its 6 F, Na shares faces with 2 Tl, and corners with 4 Tl and 6 Cr. Through its 5 F, Tl shares a face with 1 Na, edges with 2 Tl, and corners with 2 Na and 5 Cr. Through its 6 F, Cr1 shares corners with 2 Na, 2 Tl and 4 Cr (Cr–F–Cr 142°). Through its 6 F, Cr2 shares corners with 2 Na, 4 Tl and 4 Cr (Cr–F–Cr 142 to 143°).", "Occupations of the d shells' natural orbitals, out of 1 for each spin, with U = 1 eV on Cr: Cr2, majority 0.98, 0.97 × 2, 0.26, 0.22 and minority 0.21, 0.18, 0.09 × 2, 0.08; Cr1, majority 0.98, 0.97 × 2, 0.26, 0.22 and minority 0.21, 0.18, 0.10, 0.09, 0.07."]}, "run_times": {"relaxation_and_ground_state": ["The learned potential PET-OMat, first guess at the structure, which DFT may not use (18 atoms): 9 s on 4 vCPUs (AMD EPYC).", "Our DFT code, r²SCAN+U single point, 6 runs: from 10 s (18 atoms, 3×3×3 k-mesh, light settings) to 21 s (36 atoms, 16 k-points, spin-polarised, light settings) on 4 vCPUs (Intel Xeon), summing to 84 s.", "Our DFT code, r²SCAN+U single point, 7 runs (36 atoms, 16 k-points, spin-polarised, light settings): 11 to 17 s each on 16 vCPUs (Intel Xeon), summing to 95 s.", "Our DFT code, r²SCAN+U relaxation, 9 runs (spin-polarised): from 11 s (18 atoms, 5×5×5 k-mesh, 2 steps) to 3.1 min (36 atoms, 24 k-points, 14 steps) on 16 vCPUs, summing to 11 min.", "Our DFT code, r²SCAN+U single point with band energies, 3 runs (36 atoms, spin-polarised): from 23 s (12 k-points, bands at 13 k-points) to 2.8 min (108 k-points, bands at 54 k-points) on 16 vCPUs, summing to 4.2 min.", "Our DFT code, r²SCAN+U+SOC single point with band energies (36 atoms, 12 k-points, bands at 13 k-points): 1.9 min on 16 vCPUs (Intel Xeon).", "Together these used 5.2 vCPU-hours."]}}